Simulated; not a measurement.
{"formula": "CdGeAsP", "space_group": "Cc", "property": "surface energy and band edges", "of": {"face": "(0 1 0)", "termination": "P, with Ge at 0.11 Å beneath it as cut"}, "method": {"name": "r²SCAN on a slab, with HSE06 for the band edges that are marked so", "program": "dft", "known_error": "In our tests on ten faces, ionisation energies were on average 0.4 eV off in HSE06 and 0.8 in r²SCAN, and up to 1.1 and 1.7 too low (MgO), and seven faces' affinities 0.3 and 0.4 eV off on average, and up to 0.9 and 1.2; the surface energy is untested."}, "notes": ["The cut breaks 4.4 Cd–As (2.65 Å) and 4.4 Ge–P (2.35 Å) bonds per nm², for the two new faces together.", "The slab is bare and stoichiometric. A learned potential (PET-OMat) chose its cut and starting positions, from which r²SCAN relaxed it, with its middle held. A reconstruction may have been missed."], "structure": {"cell": {"a": 8.302, "b": 8.304, "c": 6.871, "beta": 126.49}, "sites": [["Cd", "4a", 0, 0.1343, 0], ["Ge", "4a", 0.0128, 0.3795, 0.5005], ["As", "4a", 0.1481, 0.1378, 0.7493], ["P", "4a", 0.1182, 0.3931, 0.2513]], "relaxed_in": "r²SCAN", "starting_structure": "a calculated one from the Open Quantum Materials Database", "slab": {"atoms": 40, "thickness_A": 20.8, "surface_cell": {"a": 6.87, "b": 6.95, "gamma": 106.2}}}, "values": {"surface_energy_J_per_m2": 0.64, "ionisation_energy_eV": 5.15, "electron_affinity_eV": 4.49, "ionisation_energy_hse06_eV": 5.33, "electron_affinity_hse06_eV": 4.3, "gap_at_face_eV": 0.65, "tensile_surface_stress_averaged_over_directions_N_per_m": 0.8, "outer_atoms_move_out_from_slab_middle_A": {"P": 0.3}}, "ground_state": {"method": "r²SCAN", "program": "dft", "energy_above_hull_meV_per_atom": 3, "magnetic_order": "none"}, "notes_on_the_results": {"notes": ["Another cut of this face gives 0.66 J/m².", "The remaining notes are on the crystal's structure and ground state.", "At its size, the gap in r²SCAN is typically 20 to 40% too narrow, by our tests, and can be under half the real one."]}, "run_times": {"this_property": ["The learned potential PET-OMat, first guess at the structure, which DFT may not use (8 atoms): 11 s on 4 vCPUs (Intel Xeon).", "The learned potential PET-OMat, screening and relaxations of candidate slabs, 3 runs (at most 128 atoms): from 50 s (1 face) to 2.9 min (13 faces) on 16 vCPUs (Intel Xeon), summing to 4.7 min.", "r²SCAN relaxation in a fixed cell, 11 runs (cell with vacuum): from 35 s (24 atoms, 16 k-points, 7 steps) to 7.0 min (64 atoms, 24 k-points, 7 steps) on 16 vCPUs (Intel Xeon), summing to 30 min.", "r²SCAN single point, 27 runs: from 18 s (16 atoms, 105 k-points) to 5.2 min (64 atoms, 40 k-points, cell with vacuum) on 16 vCPUs (Intel Xeon), summing to 42 min.", "r²SCAN single point, 5 runs: from 19 s (8 atoms, 175 k-points) to 65 s (24 atoms, 9 k-points, cell with vacuum) on 4 vCPUs (Intel Xeon), summing to 3.0 min.", "r²SCAN single point with band energies, 4 runs (cell with vacuum): from 78 s (40 atoms, 25 k-points, bands at 20 k-points) to 4.4 min (64 atoms, 15 k-points, bands at 22 k-points) on 16 vCPUs (Intel Xeon), summing to 11 min.", "r²SCAN single point with band energies, 2 runs (8 atoms, bands at 1 k-point): 16 s (75 k-points) and 24 s (5×5×5 k-mesh) on 4 vCPUs (Intel Xeon).", "HSE06 single point with band energies (8 atoms, 75 k-points, bands at 3 k-points): 33 s on 16 vCPUs (AMD EPYC).", "HSE06 single point, 5 runs (cell with vacuum): from 87 s (24 atoms, 9 k-points) to 7.0 min (48 atoms, 6 k-points) on 16 vCPUs (Intel Xeon), summing to 18 min.", "Together these used 29 vCPU-hours.", "These runs were for 7 cuts of its faces together."]}}